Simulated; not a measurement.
{"formula": "CaSO3", "space_group": "P2_1/c", "property": "refractive index and optical absorption", "method": {"name": "r²SCAN by independent particles, moved to HSE06's gap, without excitons, local fields, phonons or spin–orbit coupling", "program": "dft", "known_error": "In our tests on 54 crystals with direct gaps over 1.2 eV, it missed the refractive index measured below the gap by 3% on average, while Abbe numbers were about a quarter too high, and absorption near the edge was often only half the measured."}, "notes": ["Local fields, which are strong in a molecule or a molecular ion, would lower the index most along its bonds, and can halve the birefringence.", "The onsets share the error of HSE06's gap. In our tests on 19 crystals other than halides to which it gave over 6 eV, HSE06 missed the measured gap, mostly an edge of absorption, by 0.65 eV on average, and was usually too narrow.", "Coordinates of k are in the reciprocal axes of the conventional cell.", "The remaining notes are on the crystal's structure and ground state.", "The gap in r²SCAN is typically 20 to 30% too narrow, by our tests."], "values": {"refractive_index_at_long_wavelengths": 1.74, "electronic_permittivity": 3.04, "refractive_index_at_589_nm": 1.76, "refractive_index_at_589_nm_by_polarisation": {"at 7° from a": 1.7, "along b": 1.78, "nearly perpendicular to the ab plane": 1.81}, "birefringence_at_long_wavelengths": 0.109, "birefringence_at_589_nm": 0.114, "abbe_number": 54, "onset_of_direct_absorption_at_1_per_μm_eV": 6.56, "onset_above_band_gap_eV": 0.11, "onset_of_direct_absorption_at_10_per_μm_eV": 6.59, "direct_absorption_at_589_nm_per_μm": 0, "efficiency_of_an_ideal_solar_cell_0.5_μm_thick_by_direct_absorption_percent": 0.0}, "structure": {"cell": {"a": 6.21, "b": 6.678, "c": 7.977, "beta": 127.73}, "sites": [["Ca", "4e", 0.165, 0.1425, 0.3781], ["S", "4e", 0.3411, 0.665, 0.5967], ["O", "4e", 0.0991, 0.685, 0.9876], ["O", "4e", 0.2158, 0.0105, 0.9424], ["O", "4e", 0.383, 0.5957, 0.7973]], "relaxed_in": "r²SCAN", "starting_structure": "a guess, made by putting other elements into another crystal's structure, and relaxing or resizing it with learned potentials"}, "ground_state": {"method": "r²SCAN", "program": "dft", "energy_above_hull_meV_per_atom": 85, "magnetic_order": "none"}, "notes_on_the_results": {"notes": ["Every transition is moved up by 1.13 eV, which makes the least direct gap 6.56 eV, as in HSE06. The band gap in HSE06 is 6.45 eV, and without phonons nothing is absorbed between the two.", "The transition across r²SCAN's least direct gap, at a point near k = (0.41, 0.02, −0.68), is allowed: its Kane energy 2|p|²/m is 1.03 eV, as a mean over polarisations. That is summed over the 2 transitions within about 0.03 eV of the lowest.", "The polarisations' onsets lie close together: their spread, from where one reaches 1 per μm to where all do, is 0.05 eV.", "Up to 14 eV, the mean ε₂, smoothed by 0.1 eV, has peaks of 3.1 at 8.3 eV, 3.4 at 9.2 eV, 3.6 at 10.7 eV and 3.1 at 13.4 eV."]}, "run_times": {"this_property": ["HSE06 single point with band energies (20 atoms, 3×3×3 k-mesh, bands at 10 k-points): 29 s on 16 vCPUs (AMD EPYC).", "r²SCAN single point with independent-particle optics, 2 runs (20 atoms, 72 k-points): 26 s (1 k-point for the optics, 57 empty bands) and 6.9 min (78 empty bands, k·p interpolation between the k-points) on 4 vCPUs (AMD EPYC).", "Together these used 37 vCPU-minutes."]}}